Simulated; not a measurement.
{"formula": "CoNb2O6", "space_group": "Pbcn", "property": "the electronic and static permittivities, Born charges and optical vibrations at Γ", "method": {"name": "the dielectric response, starting from the crystal as relaxed in RPBE", "program": "our DFT code", "run_in": "RPBE", "as_run": ["Our DFT code calculated the response to a field and the vibrations at Γ by perturbation theory in RPBE, for the relaxed crystal, in its magnetic order."], "by_quantity": ["birefringence: RPBE, of the electrons alone, at long wavelengths; in size", "refractive index: RPBE, of the electrons alone, at long wavelengths"], "in_general": "Perturbation theory gives the electronic permittivity and, except in most magnets, the Born charges. Where it can't take the ground state's functional, another stands in. Harmonic vibrations give the ions' part. Against measurements, r²SCAN's electronic permittivity was typically 5% off (HSE06's 2%), at worst 31% high or 66% low, and the top frequency 3%. Across 120 crystals, r²SCAN's static permittivity was typically 4% off below 20, and 21% above. Our DFT code gives the electrons' response and force constants. A repeat uses VASP. Our own scripts take slopes where runs give only forces or Berry phases, impose symmetry and sum rules, find the modes, and apply Gonze and Lee's formulas.", "caveats": ["In our tests r²SCAN's ε∞ was 7% above measurement in GaAs, but 29% in Cu₂O, whose band edge has d states."]}, "notes": ["Our DFT code calculated the response to a field and the vibrations at Γ by perturbation theory in RPBE, for the relaxed crystal, in its magnetic order."], "caution": "Some of these results are doubtful; see the notes after them.", "values": {"electronic_permittivity": 6.85, "static_permittivity": 35.0, "refractive_index": 2.617, "birefringence": 0.218, "lowest_optical_vibration_at_Γ_in_cm⁻¹": 58, "highest_vibration_at_Γ_without_the_longitudinal_shift_in_cm⁻¹": 793, "highest_vibration_at_Γ_with_the_longitudinal_shift_in_cm⁻¹": 793}, "structure": {"cell": {"a": 14.362, "b": 5.86, "c": 5.102}, "sites": [["Co", "4c", 0, 0.1513, 0.25], ["Nb", "8d", 0.1602, 0.3202, 0.7505], ["O", "8d", 0.0786, 0.1229, 0.9095], ["O", "8d", 0.097, 0.3929, 0.4287], ["O", "8d", 0.2451, 0.372, 0.0821]], "relaxed_in": "RPBE", "starting_structure": "a measured one from the Crystallography Open Database"}, "notes_on_the_results": {"notes": ["Electronic permittivity ε∞, with the ions held: 6.79 along a, 6.31 along b and 7.45 along c, with a mean of 6.85. Well below the gap and above the vibrations, the mean gives a refractive index of 2.617, and the birefringence is 0.218. In RPBE, whose gaps are usually too narrow, the least direct gap is only 0.57 eV, so the index and the figures that follow from it may be too large. In our tests r²SCAN's ε∞ was 7% above measurement in GaAs, but 29% in Cu₂O, whose band edge has d states.", "Born charges in e, as means over directions: Co +2.67 (principal values +2.32, +2.40 and +3.30), Nb +6.43 (principal values +5.57, +6.31 and +7.40), O1 −2.26 (principal values −4.41, −1.36 and −1.01), O2 −2.64 (principal values −4.32, −2.56 and −1.05), O3 −2.86 (principal values −5.12, −2.49 and −0.97).", "Static permittivity, with the ions free and the cell held: 31.1 along a, 30.4 along b and 43.4 along c, with a mean of 35.0. Of the 28.1 that the ions add to the mean, 7.79 comes from the vibration at 195 cm⁻¹ (kinetic energy 61% O, 23% Nb and 16% Co), 4.62 from that at 195 cm⁻¹ (71% O, 18% Nb and 11% Co) and 3.60 from that at 130 cm⁻¹ (42% Co, 36% Nb and 22% O). The lowest vibration that adds 0.1 or more is at 93 cm⁻¹ (55% Co, 23% Nb and 21% O), and adds 0.75. The polar vibrations' mean frequency, weighted by what each adds and taken over inverse squares, is 177 cm⁻¹.", "Optical vibrations at Γ, without the longitudinal shift, run from 58 to 793 cm⁻¹, and number 105. The lowest one's kinetic energy is 73% Nb and 24% O, and the highest one's 87% O and 13% Nb. With the field that a long polar wave brings, the polar vibrations reach 783 cm⁻¹ at most, so the highest frequency is still the 793 of one that isn't polar."], "on_the_method": {"caveats": ["In RPBE, whose gaps are usually too narrow, the least direct gap is only 0.57 eV, so the index and the figures that follow from it may be too large."]}}, "run_times": {"this_calculation": ["Our DFT code, RPBE DFPT Γ-point phonons, permittivity and Born charges with their ground state (36 atoms, 100 k-points, 400-point k-mesh for the field's response in a reduced basis, spin-polarised): 52 min on 32 vCPUs (AMD EPYC)."]}}